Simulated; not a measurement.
{"formula": "TiTa2Pt", "space_group": "P4_2/mmc", "property": "relaxed structure and formation energy", "method": {"name": "r²SCAN", "program": "our DFT code", "known_error": "On alloys and other crystals with few anions or none in our tests, it missed measured formation enthalpies by 0.05 eV per atom and volumes by 1.5% on average. Its competing phases and elements may have used any of our builds. Put on one zero, their energies agreed within 0.13 meV per atom in nine of ten, but about one magnetic run in fifty ended in another state."}, "notes": ["A learned potential took the relaxation's first steps, and DFT finished it. No distortion of lower symmetry was looked for, except any that an order of spins or orbitals brings, so the crystal may be unstable against one.", "The values with spin–orbit coupling rest on a further run, with no atom moved. All the others leave it out. In our tests on six compounds, our DFT code and VASP differed by 0.01 eV per atom on average in the coupling's effect on the formation energy.", "The hull is built from a list of measured and predicted phases of these elements, in the same method. Most of those were relaxed by a learned potential and then loosely by DFT, which in a few left the potential's cell as it was.", "In our tests the cohesive energies of 22 transition metals missed by 0.4 eV per atom on average, and a compound carries its elements' errors in proportion.", "The states at the Fermi level are averaged over about 0.1 eV.", "The formation energy is relative to ω-Ti (lower in r²SCAN than its usual form), bcc Ta and fcc Pt."], "values": {"formation_energy_eV_per_atom": -0.574, "energy_above_hull_meV_per_atom": 8, "cohesive_energy_eV_per_atom": 7.14, "band_gap_eV": 0.0, "states_at_fermi_level_per_eV_per_atom": 0.43, "unenhanced_sommerfeld_coefficient_mJ_per_K2_per_mol_of_atoms": 1.02, "density_g_per_cm3": 14.97, "volume_Å3_per_atom": 16.78, "magnetic_order": "none", "formation_energy_with_spin_orbit_eV_per_atom": -0.587, "band_gap_with_spin_orbit_eV": 0.0, "states_at_fermi_level_with_spin_orbit_per_eV_per_atom": 0.45, "dimensions_of_bonding": 3, "is_polar": false, "nearest_neighbours_Å": {"Ti–Ti": 2.53, "Ta–Ta": 2.57, "Ta–Pt": 2.84}, "neighbours": {"Ti": "2 Ti at 2.53 Å (180° apart), 4 Pt at 2.87 Å and 8 Ta at 3.14 Å", "Ta": "6 Ta (1 at 2.57, 1 at 2.58 and 4 at 3.12 Å), 4 Pt (2 at 2.84 and 2 at 2.88 Å) and 4 Ti at 3.14 Å", "Pt": "8 Ta (4 at 2.84 and 4 at 2.88 Å) and 4 Ti at 2.87 Å [icosahedron]"}, "lowest_mixture_of_other_formulas": [{"formula": "Ti3Ta3Pt2", "space_group": "R32", "share_of_atoms": 0.5, "formation_energy_eV_per_atom": -0.622, "structure_is_from": "OQMD"}, {"formula": "TiTa5Pt2", "space_group": "P-4m2", "share_of_atoms": 0.5, "formation_energy_eV_per_atom": -0.527, "structure_is_from": "OQMD"}], "energy_above_that_mixture_meV_per_atom": 0}, "structure": {"cell": {"a": 5.145, "c": 5.07}, "sites": [["Ti", "2e", 0, 0, 0.25], ["Ta", "4k", 0.2504, 0.5, 0.5], ["Pt", "2c", 0, 0.5, 0]], "relaxed_in": "r²SCAN", "before_relaxation": {"source": "a calculated one from the Open Quantum Materials Database", "space_group": "P4_2/mmc", "cell": {"a": 5.164, "c": 5.073}, "sites": [["Ti", "2e", 0, 0, 0.25], ["Ta", "4k", 0.2503, 0.5, 0.5], ["Pt", "2c", 0, 0.5, 0]]}}, "notes_on_the_results": {"notes": ["The crystal lies 8 meV per atom above another structure of this formula, one from OQMD in space group Ama2. That structure has a formation energy of −0.583 eV per atom and 16.7 Å³ per atom, and is listed with 8 atoms in its primitive cell. On its own mesh of k-points, that structure's gap is zero in r²SCAN.", "No lower state came from starting with parallel or opposed spins."]}, "run_times": {"relaxation_and_ground_state": ["The learned potential PET-MAD, first guess at the structure, which DFT may not use (8 atoms): 9 s on 4 vCPUs (Intel Xeon).", "Our DFT code, r²SCAN single point, 10 runs: from 10 s (8 atoms, 250 k-points, light settings) to 49 s (16 atoms, 128 k-points, spin-polarised, light settings) on 4 vCPUs (Intel Xeon), summing to 4.0 min.", "Our DFT code, r²SCAN single point, 2 runs (16 atoms, spin-polarised, light settings): 7 s (5×5×5 k-mesh) and 10 s (128 k-points) on 16 vCPUs (AMD EPYC).", "Our DFT code, r²SCAN relaxation (8 atoms, 250 k-points, 6 steps): 27 s on 4 vCPUs (Intel Xeon).", "Our DFT code, r²SCAN single point with band energies (8 atoms, 320 k-points, bands at 168 k-points): 18 s on 4 vCPUs (Intel Xeon).", "Our DFT code, r²SCAN single point with density of states (8 atoms, 128 k-points, 1,024-point k-mesh for the density of states): 15 s on 4 vCPUs (Intel Xeon).", "Our DFT code, r²SCAN+SOC single point with density of states (8 atoms, 128 k-points, 1,024-point k-mesh for the density of states): 14 s on 16 vCPUs (Intel Xeon).", "Together these used 29 vCPU-minutes."]}}